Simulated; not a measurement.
{"formula": "CsCl", "space_group": "Pm-3m", "property": "sound speeds, the Debye temperature, and rough estimates of the thermal conductivity", "method": {"name": "Christoffel's equation for sound, starting from the crystal as relaxed in revPBE", "program": "dft", "run_in": "revPBE", "by_quantity": ["Debye temperature, longitudinal speed of sound, transverse speed of sound: revPBE, from the elastic constants"], "in_general": "The elastic constants, from strained cells in the ground state's own method, give the speeds and the Debye temperature. Cahill's model gives the conductivity of a glass, and Slack's formula a rough one for the crystal, with no scattering calculated and the anharmonicity guessed from Poisson's ratio. In our test on 51 measured crystals, with r²SCAN's elastic constants, Slack's was typically off by a factor of 2.6, either way. The ground state's own program gives the stresses. Our own scripts fit the elastic constants to them, and apply the published formulas."}, "values": {"longitudinal_sound_speed_of_a_polycrystal_in_km/s": 2.17, "shear_sound_speed_of_a_polycrystal_in_km/s": 1.13, "Debye_mean_of_the_sound_speeds_in_km/s": 1.13, "highest_sound_speed_in_any_direction_in_km/s": 2.82, "lowest_sound_speed_in_any_direction_in_km/s": 0.72, "acoustic_impedance_of_a_polycrystal_in_MRayl": 7.4, "Debye_temperature_from_the_elastic_constants_in_K": 97, "least_lattice_thermal_conductivity_at_300_K_by_Cahill's_model_in_W/(m_K)": 0.21, "lattice_thermal_conductivity_at_300_K_by_Slack's_formula_in_W/(m_K)": 0.5}, "structure": {"cell": {"a": 4.346}, "sites": [["Cs", "1a", 0, 0, 0], ["Cl", "1b", 0.5, 0.5, 0.5]], "relaxed_in": "revPBE", "starting_structure": "a measured one from the Crystallography Open Database"}, "notes_on_the_results": {"notes": ["Sound, from the elastic constants by the DFT code's revPBE: in a polycrystal 2.17 km/s lengthwise and 1.13 in shear, from a bulk modulus of 10.3 GPa, a shear modulus of 4.4 GPa and a density of 3.40 g/cm³. Its acoustic impedance is 7.4 MRayl.", "The three waves' speeds in km/s are 2.82, 0.72 and 0.72 along a. Over all directions they range from 0.72 to 2.82.", "Debye temperature: 97 K, from a mean speed of 1.13 km/s, which is over the single crystal's directions and weights the slowest waves most.", "Cahill's model gives 0.21 W/(m K) at 300 K for the conductivity that its lattice would have as a glass, which is roughly the least that it could have.", "Slack's formula gives 0.5 W/(m K) at 300 K, for 2 atoms in the primitive cell and a Grüneisen parameter of 1.86, which is only guessed from Poisson's ratio, 0.31. No scattering of phonons was calculated."]}, "run_times": {"this_calculation": ["revPBE relaxation in a fixed cell for the elastic constants, 2 runs (2 atoms, 256 k-points, 1 step): 1 to 2 s each on 4 vCPUs (Intel Xeon)."]}}